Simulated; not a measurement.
{"formula": "CaRuF5", "space_group": "C2/c", "property": "orbital make-up of the electronic states", "method": {"name": "r²SCAN, with Löwdin's projections of the states", "program": "our DFT code", "known_error": "In our tests on 61 crystals, our DFT code and VASP agreed within 0.05 eV on a centre and 1 point on a share nine times in ten, but another choice of orbitals often changes a share by 10 to 60% of itself, and typically moves a centre by 0.1 eV, or by 0.3 for an early metal's d and 0.7 for a metal's p."}, "notes": ["Our DFT code projects the states on free atoms' orbitals, made orthogonal by Löwdin's method, and our own script averages over energy, so counts and shares are approximate.", "A shell's centre is the mean energy of the middle 80% of its filled states, over all its element's atoms, and its marks are the means around their 10% and 90% points. Its count includes its share of the bonds, so a formally empty shell has one too.", "What a shell has below the lowest energy that is counted, as in the 2s bands of N, O and F, is left out, so its count can be short.", "Energies are from the valence-band top, and states are counted down to −12 eV. A shell may have gaps between its marks, so its centre is a mean and needn't be a level. Weight in a distant band can pull a mark far out, and the centre too.", "The shares of the highest filled and the lowest empty state are means over any states that are degenerate with them. Those within 0.3 eV can differ, since a flatter band nearby can outweigh that state.", "The rest of the states lies in shells that aren't named, such as most elements' outer s, or in no orbital, as between the atoms. Most metals' empty p shells aren't projected on, so their neighbours' counts and shares take in part of that weight.", "The empty d shell of Ca is projected on for the shares, and not for the counts.", "The d shell of Ca is wide enough to take in part of the neighbours' states, so its weight in the filled states can be too high.", "The remaining notes are on the crystal's structure and ground state.", "r²SCAN can choose the wrong magnetic order, or give one to a crystal that really has none."], "caution": "The crystal's structure or ground state is in some doubt; see the notes after the results.", "values": {"filled_shells": {"Ru 4d": {"electrons_per_atom": 6.0, "centre_eV": -2.52, "lower_mark_eV": -7.3, "upper_mark_eV": -0.2}, "F 2p": {"electrons_per_atom": 5.7, "centre_eV": -5.61, "lower_mark_eV": -7.3, "upper_mark_eV": -4.2}}, "shares_within_0.3_eV_of_the_valence_band_top_percent": {"Ru 4d": 78, "F 2p": 20, "Ca 3d": 1, "the rest": 1}, "shares_within_0.3_eV_of_the_conduction_band_bottom_percent": {"Ru 4d": 82, "F 2p": 16, "Ca 3d": 1, "the rest": 1}, "shares_of_the_highest_filled_state_percent": {"Ru 4d": 77, "F 2p": 21, "the rest": 2}, "shares_of_the_lowest_empty_state_percent": {"Ru 4d": 83, "F 2p": 15, "Ca 3d": 1, "the rest": 1}}, "structure": {"cell": {"a": 9.15, "b": 6.576, "c": 7.714, "beta": 114.95}, "sites": [["Ca", "4e", 0, 0.4579, 0.25], ["Ru", "4a", 0, 0, 0], ["F", "4e", 0, 0.1017, 0.25], ["F", "8f", 0.0106, 0.2995, 0.9697], ["F", "8f", 0.2351, 0.0201, 0.6216]], "relaxed_in": "r²SCAN", "starting_structure": "a calculated one from the Open Quantum Materials Database"}, "ground_state": {"method": "r²SCAN", "program": "our DFT code", "energy_above_hull_meV_per_atom": 35, "magnetic_order": "antiferromagnetic"}, "notes_on_the_results": {"notes": ["The remaining notes are on the crystal's structure and ground state.", "The crystal's relaxation moved far from the starting structure.", "Without a U, the gap in r²SCAN of a compound with moments on an open d shell can be several times too narrow.", "The ground state leaves out spin–orbit coupling, which is strong on Ru, and can change or remove the moments, and with them the order and any gap."]}, "run_times": {"this_property": ["Our DFT code, r²SCAN single point with density of states, 2 runs (28 atoms, 100 k-points, 504-point k-mesh for the density of states, spin-polarised): 1.7 to 1.8 min each on 16 vCPUs (Intel Xeon).", "Of these, the runs added for the analysis of the shells (methods run: r²SCAN) used 28 vCPU-minutes.", "Of these, the runs added for the analysis of the band edges (methods run: r²SCAN) used 28 vCPU-minutes.", "A calculation may also rest on runs that weren't added for it."]}}